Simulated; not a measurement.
{"formula": "Ti5GeSb2", "space_group": "I4/mcm", "property": "Bader charges", "method": {"name": "r²SCAN, with Bader's analysis of the density", "program": "our DFT code", "known_error": "In our tests on over 100 crystals, our DFT code's and VASP's mean charges of an element differed by 0.01 e in the median, and by about 0.3 e at most, in perchlorates, where our DFT code's match a calculation with all the electrons."}, "notes": ["Sites are numbered by element in the order of the structure's list, and are given only where an element's atoms differ by 0.05 e or more.", "A Bader charge is not an oxidation state: in a salt it's usually smaller, and in an alloy it also counts how the atoms share the space.", "Our own script averages the atoms' charges, and gives any maximum of the density on a bond between two like atoms of a non-metal or metalloid to those atoms.", "Electrons between the atoms, as in an electride, count as an atom's unless the density has a maximum there.", "The values leave out spin–orbit coupling."], "structure": {"cell": {"a": 10.413, "c": 5.177}, "sites": [["Ti", "4b", 0, 0.5, 0.25], ["Ti", "16k", 0.0736, 0.214, 0], ["Ge", "4a", 0, 0, 0.25], ["Sb", "8h", 0.1639, 0.6639, 0]], "relaxed_in": "r²SCAN", "starting_structure": "a calculated one from the Materials Cloud three-dimensional crystals database, as copied in the data set Massive Atomic Diversity"}, "values": {"mean_charges_e": {"Ti": 1.0, "Ge": -1.54, "Sb": -1.73}, "charges_of_unlike_sites_e": {"Ti1": 0.85, "Ti2": 1.03}, "mean_basin_volumes_Å3": {"Ti": 12.5, "Ge": 21.0, "Sb": 28.4}}, "ground_state": {"method": "r²SCAN", "program": "our DFT code", "energy_above_hull_meV_per_atom": 0, "magnetic_order": "none"}, "run_times": {"this_property": ["Our DFT code, r²SCAN single point with Bader charges (16 atoms, 320 k-points): 28 s on 4 vCPUs (AMD EPYC)."]}}